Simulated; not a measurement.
{"formula": "Yb2P2O7", "space_group": "C2/m", "property": "magnetic ground state among collinear orders", "method": {"name": "r²SCAN", "program": "dft", "known_error": "On compounds of Ce, Yb and the actinides in our tests, it told rightly whether a magnet has a net moment or is an antiferromagnet in 29 of 41, and gave moments to 30 of 43 that have no magnetic order. Its competing phases and elements may have used any of our builds. Put on one zero, their energies agreed within 0.13 meV per atom in nine of ten, but about one magnetic run in fifty ended in another state."}, "notes": ["The values leave out spin–orbit coupling.", "r²SCAN binds trivalent Yb too weakly, by about 0.6 eV for each Yb atom beyond its usual error, and divalent YbCl₂ by 0.4, in our tests against measurement.", "r²SCAN puts ytterbium's filled 4f states too high, so the real gap may be much wider than r²SCAN's.", "With spin–orbit coupling a gap in r²SCAN is usually too narrow, so it needn't be nearer the real one than the gap without."], "structure": {"cell": {"a": 6.892, "b": 9.234, "c": 4.688, "beta": 100.58}, "sites": [["Yb", "4g", 0, 0.3072, 0], ["P", "4i", 0.2135, 0, 0.413], ["O", "2c", 0, 0, 0.5], ["O", "4i", 0.3594, 0, 0.698], ["O", "8j", 0.2261, 0.1372, 0.236]], "relaxed_in": "r²SCAN", "starting_structure": "a calculated one from the Alexandria database"}, "values": {"magnetic_order": "none", "kind_of_order_is_decided_in_this_method": true, "net_moment_μB_per_formula_unit": 0.0}, "ground_state": {"method": "r²SCAN", "program": "dft", "energy_above_hull_meV_per_atom": 122}, "notes_on_the_results": {"notes": ["No moments survive from a start with parallel spins.", "Spin–orbit coupling takes the ground state's density of states at the Fermi level from 0.00 to 1.54 per eV per atom."]}}